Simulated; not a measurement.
{"formula": "Mo2Ga5", "space_group": "P4/mbm", "property": "relaxed structure and formation energy", "method": {"name": "r²SCAN", "program": "dft", "known_error": "On alloys and other crystals with few anions or none in our tests, it missed measured formation enthalpies by 0.05 eV per atom and volumes by 1.5% on average. Its competing phases and elements may have used any of our builds. Put on one zero, their energies agreed within 0.13 meV per atom in nine of ten, but about one magnetic run in fifty ended in another state."}, "notes": ["A learned potential took the relaxation's first steps, and DFT finished it. No distortion of lower symmetry was looked for, except any that an order of spins or orbitals brings, so the crystal may be unstable against one.", "The hull is built from a list of measured and predicted phases of these elements, in the same method. Most of those were relaxed by a learned potential and then loosely by DFT, which in a few left the potential's cell as it was.", "In our tests the cohesive energies of 22 transition metals missed by 0.4 eV per atom on average, and a compound carries its elements' errors in proportion.", "The states at the Fermi level are averaged over about 0.1 eV.", "A label such as Ga1 counts that element's sites, in the structure's order.", "The formation energy is relative to bcc Mo and α-Ga.", "Our list of phases has no other structure of this formula, so none was compared."], "values": {"formation_energy_eV_per_atom": -0.124, "energy_above_hull_meV_per_atom": 57, "cohesive_energy_eV_per_atom": 3.76, "band_gap_eV": 0.0, "states_at_fermi_level_per_eV_per_atom": 0.47, "unenhanced_sommerfeld_coefficient_mJ_per_K2_per_mol_of_atoms": 1.11, "density_g_per_cm3": 8.09, "volume_Å3_per_atom": 15.85, "magnetic_order": "none", "dimensions_of_bonding": 3, "is_polar": false, "nearest_neighbours_Å": {"Ga–Ga": 2.65, "Mo–Ga": 2.67}, "neighbours": {"Mo": "10 Ga (2 at 2.67, 4 at 2.74 and 4 at 2.77 Å) and 2 Mo at 2.71 Å", "Ga1": "4 Mo at 2.67 Å and 6 Ga (2 at 2.71 and 4 at 2.77 Å)", "Ga2": "6 Ga (5 at 2.65 to 2.77 and 1 at 3.11 Å) and 4 Mo (2 at 2.74 and 2 at 2.77 Å)"}, "lowest_mixture_of_other_formulas": [{"formula": "MoGa2", "space_group": "Cmcm", "share_of_atoms": 0.643, "formation_energy_eV_per_atom": -0.184, "structure_is_from": "Alexandria"}, {"formula": "MoGa4", "space_group": "Im-3m", "share_of_atoms": 0.357, "formation_energy_eV_per_atom": -0.175, "structure_is_by_analogy": true}], "energy_above_that_mixture_meV_per_atom": 57}, "structure": {"cell": {"a": 9.044, "c": 2.713}, "sites": [["Mo", "4g", 0.1796, 0.6796, 0], ["Ga", "2c", 0, 0.5, 0.5], ["Ga", "8j", 0.0579, 0.1992, 0.5]], "relaxed_in": "r²SCAN", "before_relaxation": {"source": "a guess, made by putting other elements into another crystal's structure, and relaxing or resizing it with learned potentials", "space_group": "P4/mbm", "cell": {"a": 8.981, "c": 2.708}, "sites": [["Mo", "4g", 0.179, 0.679, 0], ["Ga", "2c", 0, 0.5, 0.5], ["Ga", "8j", 0.0591, 0.2014, 0.5]]}}, "notes_on_the_results": {"notes": ["The relaxed crystal is itself among the listed phases, one built by analogy with a form of W₂Ga₅.", "No lower state came from starting with parallel or opposed spins."]}, "run_times": {"relaxation_and_ground_state": ["The learned potential PET-MAD, first guess at the structure, which DFT may not use (14 atoms): 14 s on 4 vCPUs (Intel Xeon).", "r²SCAN single point, 8 runs (14 atoms): from 6 s (144 k-points, light settings) to 46 s (144 k-points, spin-polarised, light settings) on 4 vCPUs, summing to 2.8 min.", "r²SCAN single point, 3 runs (28 atoms, spin-polarised, light settings): from 8 s to 20 s (both of those: 72 k-points) on 16 vCPUs (Intel Xeon), summing to 39 s.", "r²SCAN relaxation (14 atoms, 162 k-points, 5 steps): 7 s on 16 vCPUs (Intel Xeon).", "r²SCAN single point with band energies (14 atoms, 180 k-points, bands at 125 k-points): 21 s on 16 vCPUs (Intel Xeon).", "Together these used 30 vCPU-minutes."]}}